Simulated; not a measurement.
{"formula": "NaFe2(HPO4)(PO4)", "space_group": "P-1", "property": "electronic permittivity and Born charges", "method": {"name": "HSE06 perturbation theory, with the ions held, on the structure from r²SCAN+U (U = 2.5 eV on Fe), in its magnetic order", "program": "dft", "known_error": "In our tests of HSE06 on 15 magnetic insulators, beside four in which it gave no value or didn't finish, the electronic permittivity was typically 6% from the measured one, and no crystal's mean error was much over 10%, except in two compounds of Eu, whose values were 20 and 51% too high, but no tested crystal was molecular or hydrogen-bonded."}, "notes": ["The indices and the reflectance, at normal incidence, hold well below the gap and above the vibrations, and the polarisability is by Clausius and Mossotti's relation. A single permittivity is a mean over directions, and the single index and the reflectance follow from the mean electronic permittivity. The principal indices are listed lowest first, and the birefringence is their spread.", "Tensors have x along a and y in the plane of a and b, and a Born tensor is that of the atom at its site's listed position, with a row for each direction of the field. An element's sites are numbered in the structure's order.", "The structure's stability wasn't tested in HSE06.", "The remaining notes are on the crystal's structure and ground state.", "In our tests on oxides, the gap in r²SCAN with a U missed measured ones by 0.5 eV on average, and was about as often too wide as too narrow.", "r²SCAN+U can choose the wrong magnetic order, or give one to a crystal that really has none."], "values": {"electronic_permittivity": 2.49, "refractive_index": 1.58, "principal_refractive_indices": [1.553, 1.578, 1.604], "birefringence": 0.051, "reflectance_below_the_gap": 0.05, "electronic_polarisability_Å3_per_formula_unit": 14.6, "electronic_permittivity_tensor": [[2.5, 0.02, 0.02], [0.02, 2.55, 0.04], [0.02, 0.04, 2.43]], "born_charges_e": [{"site": "Na", "mean": 1.16, "tensor": [[1.19, 0.01, -0.02], [-0.02, 1.07, 0], [-0.05, -0.03, 1.23]]}, {"site": "Fe1", "mean": 2.25, "tensor": [[2.33, -0.1, -0.08], [-0.15, 2.29, 0.11], [0.11, 0.01, 2.12]]}, {"site": "Fe2", "mean": 2.26, "tensor": [[2.38, 0.03, -0.13], [0.45, 2.19, 0.18], [0.16, 0.02, 2.21]]}, {"site": "H", "mean": 0.81, "tensor": [[0.35, 0.21, 0.1], [0.33, 1.47, 0.41], [0.22, 0.62, 0.61]]}, {"site": "P1", "mean": 3.39, "tensor": [[3.58, 0.24, 0.38], [-0.35, 3.36, -0.09], [-0.28, 0.03, 3.22]]}, {"site": "P2", "mean": 3.52, "tensor": [[3.54, 0.21, 0.4], [-0.04, 3.82, 0.12], [-0.13, 0.37, 3.22]]}, {"site": "O1", "mean": -1.65, "tensor": [[-2.15, -0.55, -0.57], [-0.37, -1.6, -0.17], [-0.44, -0.23, -1.2]]}, {"site": "O2", "mean": -1.73, "tensor": [[-1.6, -0.24, -0.47], [-0.3, -1.54, 0.52], [-0.35, 0.4, -2.07]]}, {"site": "O3", "mean": -1.76, "tensor": [[-1.46, -0.29, -0.08], [-0.29, -2.57, 0.14], [-0.03, 0.18, -1.26]]}, {"site": "O4", "mean": -1.47, "tensor": [[-1.02, -0.09, 0.15], [-0.02, -1.52, -0.5], [0.32, -0.6, -1.88]]}, {"site": "O5", "mean": -1.68, "tensor": [[-2.6, 0.39, 0.4], [0.39, -1.2, -0.23], [0.44, -0.24, -1.25]]}, {"site": "O6", "mean": -1.71, "tensor": [[-1.04, -0.1, -0.21], [-0.01, -2.14, 0.52], [-0.18, 0.33, -1.95]]}, {"site": "O7", "mean": -1.65, "tensor": [[-2.33, 0.44, 0.14], [0.55, -1.2, -0.06], [0.15, -0.03, -1.41]]}, {"site": "O8", "mean": -1.72, "tensor": [[-1.16, -0.15, -0.02], [-0.18, -2.41, -0.96], [0.06, -0.83, -1.6]]}]}, "structure": {"cell": {"a": 5.192, "b": 8.501, "c": 8.866, "alpha": 94.53, "beta": 100.69, "gamma": 105.28}, "sites": [["Na", "2i", 0.0745, 0.313, 0.3133], ["Fe", "2i", 0.1839, 0.8804, 0.0931], ["Fe", "2i", 0.2779, 0.396, 0.7271], ["H", "2i", 0.4256, 0.9383, 0.624], ["P", "2i", 0.3517, 0.7473, 0.4263], ["P", "2i", 0.3781, 0.2571, 0.063], ["O", "2i", 0.1001, 0.6005, 0.365], ["O", "2i", 0.2069, 0.2587, 0.899], ["O", "2i", 0.1895, 0.1185, 0.1289], ["O", "2i", 0.3034, 0.8238, 0.584], ["O", "2i", 0.348, 0.7736, 0.9469], ["O", "2i", 0.38, 0.8792, 0.3171], ["O", "2i", 0.3893, 0.3085, 0.5396], ["O", "2i", 0.4167, 0.4178, 0.166]], "relaxed_in": "r²SCAN+U (U = 2.5 eV on Fe)", "starting_structure": "a calculated one from the Materials Project"}, "ground_state": {"method": "r²SCAN+U", "program": "dft", "energy_above_hull_meV_per_atom": 22, "magnetic_order": "ferrimagnetic"}, "notes_on_the_results": {"notes": ["The remaining notes are on the crystal's structure and ground state.", "Its opposed Fe moments are equal, as in an antiferromagnet, and it counts as ferrimagnetic only because no symmetry relates their sites."]}, "run_times": {"this_property": ["HSE06 single point (28 atoms, 12 k-points, spin-polarised): 7.1 min on 16 vCPUs (Intel Xeon).", "HSE06 DFPT permittivity and Born charges with their ground state (28 atoms, 12 k-points, further k-points of its own for the field's response, spin-polarised): 10 min on 32 vCPUs (Intel Xeon).", "Together these used 7.2 vCPU-hours."]}}